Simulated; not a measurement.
{"formula": "SrBi2O6", "space_group": "P-31m", "property": "relaxed structure and ground state", "method": {"name": "B3LYP", "program": "dft", "in_general": "The crystal is relaxed with density functional theory in a plane-wave PAW code, using B3LYP, a hybrid functional that was fitted to molecules, with a fifth of exact exchange, with spin. DFT starts from a learned potential's guess (PET-MAD or PET-OMat) where that lies near the starting structure, and from the starting structure too where the guess goes far. A few collinear magnetic orders are tried wherever a moment survives, and the relaxation keeps the starting symmetry unless such an order lowers it. All this is at 0 K, for perfectly ordered crystals, without zero-point energy, spin–orbit coupling, a Hubbard U or long-range dispersion forces. Here r²SCAN relaxes each crystal first and searches its magnetic orders. B3LYP then relaxes it again on a coarser k-mesh, and its energy is corrected to the usual mesh by the change that r²SCAN shows between the two. In HSE06, where we tested it, that leaves an error of about 2 meV per atom in an insulator, and up to 20 in a metal. Where both functionals give a crystal no moments and a gap of over 0.15 eV, and r²SCAN shows that the coarser mesh displaces its structure, that is corrected in the same way."}, "values": {"volume_Å3_per_atom": 16.46, "density_g_per_cm3": 6.74, "formation_energy_eV_per_atom": -1.365, "band_gap_eV": 2.88, "least_direct_gap_eV": 3.05, "magnetic_order": "none"}, "structure": {"cell": {"a": 5.614, "c": 5.427}, "sites": [["Sr", "1a", 0, 0, 0], ["Bi", "2d", "1/3", "2/3", 0.5], ["O", "6k", 0.3707, 0, 0.2864]], "relaxed_in": "B3LYP", "starting_structure": "a measured one from the Crystallography Open Database", "before_relaxation": {"space_group": "P-31m", "cell": {"a": 5.541, "c": 5.34}, "sites": [["Sr", "1a", 0, 0, 0], ["Bi", "2d", "1/3", "2/3", 0.5], ["O", "6k", 0.3722, 0, 0.2764]]}}, "measured": ["Measured at an unlisted temperature: a = 5.541 Å and c = 5.340 Å (Kumada et al., Journal of Asian Ceramic Societies 2, 150, 2014; COD 1544910). The relaxed volume is 4.3% larger. In the measured cell, the relaxed fractional coordinates put every atom within 0.06 Å of its measured place."], "notes_on_the_results": {"notes": ["Relaxed SrBi₂O₆: space group P-31m, 9 atoms in the primitive cell, 16.46 Å³ per atom, 6.74 g/cm³", "Neighbours: Sr has 6 O at 2.60 Å [SrO₆ octahedron]. Bi has 6 O at 2.12 Å [BiO₆ octahedron, angles 80 to 95°]. O has 2 Bi at 2.12 Å (100° apart) and 1 Sr at 2.60 Å. The shortest Bi–Bi distance is 3.24 Å.", "Formation energy: −1.365 eV per atom, from fcc Sr (space group Fm-3m), rhombohedral Bi (space group R-3m) and O₂ molecules.", "Magnetism: no moments.", "r²SCAN had relaxed the crystal to 16.04 Å³ per atom.", "Band gap (B3LYP): 2.88 eV, indirect, from a point near k = (0.33, 0.33, 0.24) to Γ. The least direct gap is 3.05 eV, at Γ. On this structure r²SCAN's gap is 1.65 eV, and its least direct gap is 1.90 eV. Here k is in the reciprocal axes of the conventional cell."]}, "run_times": {"this_calculation": ["r²SCAN single point, 4 runs (9 atoms): from 4 s (4×4×4 k-mesh) to 7 s (7×7×7 k-mesh) on 4 vCPUs, summing to 23 s.", "r²SCAN relaxation (9 atoms, 80 k-points, 4 steps): 18 s on 4 vCPUs (AMD EPYC 7R43).", "B3LYP relaxation (9 atoms, 4×4×4 k-mesh, 6 steps): 22 s on 16 vCPUs (AMD EPYC).", "r²SCAN single point with band energies, 3 runs (9 atoms, 80 k-points): from 5 s (bands at 15 k-points) to 7 s (bands at 66 k-points) on 4 vCPUs (AMD EPYC), summing to 17 s.", "B3LYP single point with band energies (9 atoms, 80 k-points, bands at 1 k-point): 14 s on 16 vCPUs (AMD EPYC).", "Together these used 13 vCPU-minutes."]}}